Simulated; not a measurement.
{"formula": "PtGe", "space_group": "Pnma", "property": "lattice thermal conductivity", "of": {"temperature_K": 600}, "method": {"name": "the phonons' Boltzmann equation with three-phonon, four-phonon and isotope scattering but none by electrons, and wave-like tunnelling between branches, on forces from r²SCAN", "program": "The DFT code, phono3py 4.13 and FourPhonon 1.3, with our own scripts for the force constants", "known_error": "In our test on six metals, against the lattice's part in published calculations that have the electrons' scattering, three came within 15% and three were about 2 to 4 times too high, and four carbides and nitrides that we checked for their high values were 4 to 9 times too high."}, "notes": ["The conductivity is a mean over directions, for the perfect lattice as it is at 0 K, whether or not that survives to this temperature.", "The force constants were fitted to the forces in 140 randomly displaced supercells, without the long-range forces of Born charges, which need a gap.", "In r²SCAN the crystal has no gap, or one of under 0.1 eV. Heat that electrons carry, which is most of a good metal's, is left out, and so is their scattering of phonons. In our test, InAs, InSb and black phosphorus, whose calculated gaps are under 0.1 eV, came within 13% of their measured conductivities. Cu, TiC and θ-TaN came within 15% of the lattice's part in published calculations that have that scattering, but W was 4 times as high. Al was about 2 to 3.5 times as high as published even without it. TiN, HfN, TaC and NbC, which were checked for their high values, were 4 to 9 times as high as published lattice parts.", "The strongest bonds set the cubic forces' share, which says little of a loosely held atom.", "The carriers' medians are weighted by the heat that each mode carries, and that of the free path needn't be the product of the other two. These medians follow whichever modes still carry the heat, so more scattering can raise them.", "Branches are counted from the lowest at each wavevector.", "The phonons' mesh has 1,215 wavevectors, and a listed mode's share of the heat is that of all its equivalent wavevectors together. The modes nearest Γ also stand for the longer waves that the mesh misses, so their shares, and those of the lowest frequencies, depend on the mesh. The four-phonon rates are sampled at random, so the lifetime and share of a mode that is scattered mostly that way can be far off.", "Tunnelling between branches is in the conductivity, and is left out of the shares of the heat and of the medians. Tunnelling isn't calculated again for any figure in grains, with one isotope or without four-phonon scattering.", "The grains' walls are taken to scatter every phonon.", "The heat capacity and the diffusivity too are the vibrations' alone.", "The supercells' electrons are smeared by 0.2 eV, which weakens any anomaly that comes from the Fermi surface.", "Wavevectors q are in the reciprocal axes of the conventional cell.", "The values leave out spin–orbit coupling."], "caution": "Some of these results are doubtful; see the notes after them.", "values": {"conductivity_W_per_m_K": 1.2, "conductivity_by_axis_W_per_m_K": {"a": 0.95, "b": 1.4, "c": 1.2}, "isotopically_pure_conductivity_W_per_m_K": 1.2, "conductivity_in_100_nm_grains_W_per_m_K": 1.0, "lattice_thermal_diffusivity_mm2_per_s": 0.47, "isochoric_heat_capacity_MJ_per_m3_K": 2.49, "heat_carriers": {"median_free_path_nm": 7.5, "median_speed_km_per_s": 1.7, "median_lifetime_ps": 3.8, "percent_of_heat_capacity_that_carries_half_the_heat": 1.2}, "frequency_below_which_heat_is_carried_cm-1": {"50%": 44, "90%": 103}, "percent_of_heat_by_frequency_cm-1": {"0 to 20": 14, "20 to 40": 30, "40 to 60": 22, "60 to 80": 12, "80 to 100": 10, "100 to 120": 4, "120 to 140": 1, "140 to 160": 1, "over 160": 5}, "percent_of_heat_by_branch": {"1": 24, "2": 26, "3": 19, "4": 8, "5": 2, "6": 2, "7 to 24": 21}, "modes_that_carry_the_most_heat": [{"branch": 3, "at": "q = (0, 0, 1/9)", "equivalent_wavevectors": 2, "frequency_cm-1": 25, "speed_km_per_s": 4.0, "lifetime_ps": 24, "percent_of_heat": 3.4}, {"branch": 1, "at": "q = (0, 1/15, 1/9)", "equivalent_wavevectors": 4, "frequency_cm-1": 17, "speed_km_per_s": 1.9, "lifetime_ps": 54, "percent_of_heat": 3.2}, {"branch": 3, "at": "q = (0, 1/15, 0)", "equivalent_wavevectors": 2, "frequency_cm-1": 24, "speed_km_per_s": 3.8, "lifetime_ps": 23, "percent_of_heat": 3.0}, {"branch": 3, "at": "q = (0, 1/15, 1/9)", "equivalent_wavevectors": 4, "frequency_cm-1": 35, "speed_km_per_s": 3.8, "lifetime_ps": 10, "percent_of_heat": 2.3}, {"branch": 1, "at": "q = (0, 0, 1/9)", "equivalent_wavevectors": 2, "frequency_cm-1": 14, "speed_km_per_s": 2.2, "lifetime_ps": 43, "percent_of_heat": 1.9}, {"branch": 3, "at": "q = (1/9, 0, 0)", "equivalent_wavevectors": 2, "frequency_cm-1": 26, "speed_km_per_s": 3.9, "lifetime_ps": 13, "percent_of_heat": 1.9}, {"branch": 2, "at": "q = (0, 1/15, 0)", "equivalent_wavevectors": 2, "frequency_cm-1": 14, "speed_km_per_s": 2.3, "lifetime_ps": 34, "percent_of_heat": 1.7}, {"branch": 2, "at": "q = (1/9, 1/15, 1/9)", "equivalent_wavevectors": 8, "frequency_cm-1": 22, "speed_km_per_s": 2.0, "lifetime_ps": 13, "percent_of_heat": 1.5}], "heat_capacity_weighted_anharmonic_linewidth_percent_of_frequency": 6.4, "cubic_forces_at_classical_thermal_displacements_percent_of_harmonic": 29, "four_phonon_percent_of_heat_carrying_phonons_scattering": 20, "tunnelling_percent_of_conductivity": 12}, "structure": {"cell": {"a": 5.777, "b": 3.712, "c": 6.125}, "sites": [["Pt", "4c", 0.003, 0.25, 0.1935], ["Ge", "4c", 0.3131, 0.25, 0.9129]], "relaxed_in": "r²SCAN", "starting_structure": "a measured one from the Crystallography Open Database"}, "ground_state": {"method": "r²SCAN", "program": "dft", "energy_above_hull_meV_per_atom": 0, "magnetic_order": "none"}, "notes_on_the_results": {"notes": ["The conductivity would be 26% higher without four-phonon scattering, and unchanged in the relaxation-time approximation.", "Our own correction for the longest sound waves, which phono3py's mesh samples poorly, gives 10% of the conductivity.", "At 600 K its phonons are strongly damped. Heat then also shifts their frequencies, which is left out, and can change the value by a third or more.", "A separate calculation of its harmonic spectrum, by frozen waves, found no imaginary mode at its own wavevectors."]}, "run_times": {"this_property": ["Drawing of randomly displaced supercells: 1 s on 4 vCPUs (AMD EPYC).", "r²SCAN single point, 144 runs: from 10 s (24 atoms, 42 k-points) to 53 s (40 atoms, 4×4×4 k-mesh) on 16 vCPUs (AMD EPYC), summing to 58 min.", "phono3py and FourPhonon, phonon Boltzmann transport with three-phonon scattering and randomly sampled four-phonon processes, after a fit of force constants to given forces (8 atoms, 1,215 three-phonon q-points): 4.8 min on 16 vCPUs (AMD EPYC).", "Together these used 17 vCPU-hours."]}}